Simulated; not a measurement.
{"formula": "SrPdO3", "space_group": "Cmcm", "property": "lattice thermal conductivity", "of": {"temperature_K": 300}, "method": {"name": "the phonons' Boltzmann equation with three-phonon, four-phonon and isotope scattering, and wave-like tunnelling between branches, on forces from r²SCAN", "program": "The DFT code, phono3py 4.13 and FourPhonon 1.3, with our own scripts for the force constants", "known_error": "In our test of r²SCAN near 300 K on 44 crystals that are bonded in three dimensions, it lay typically 13% above single crystals' measured values and 50% above polycrystals', and one in ten was off by a factor of 2."}, "notes": ["The conductivity is a mean over directions, for the perfect lattice as it is at 0 K, whether or not that survives to this temperature.", "The force constants were fitted to the forces in 128 randomly displaced supercells, with Born charges found by perturbation theory with r²SCAN.", "The strongest bonds set the cubic forces' share, which says little of a loosely held atom.", "The carriers' medians are weighted by the heat that each mode carries, and that of the free path needn't be the product of the other two. These medians follow whichever modes still carry the heat, so more scattering can raise them.", "The carriers' speed along a direction is only its part that way, and the figures that name no direction are of the mean.", "Branches are counted from the lowest at each wavevector.", "The phonons' mesh has 1,050 wavevectors, and a listed mode's share of the heat is that of all its equivalent wavevectors together. The modes nearest Γ also stand for the longer waves that the mesh misses, so their shares, and those of the lowest frequencies, depend on the mesh.", "Tunnelling between branches is in the conductivity, and is left out of the shares of the heat and of the medians.", "The grains' walls are taken to scatter every phonon. The values by axis within one grain include tunnelling.", "The crystal is taken as perfectly ordered, and any mixing of its elements on one kind of site, as in a solid solution, would usually lower the conductivity, and greatly if their masses differ widely.", "An element's sites are numbered in the order in which the structure lists them.", "Wavevectors q are in the reciprocal axes of the conventional cell."], "caution": "The crystal's structure or ground state is in some doubt; see the notes after the results.", "structure": {"cell": {"a": 3.167, "b": 10.214, "c": 7.582}, "sites": [["Sr", "4c", 0, 0.2497, 0.25], ["Pd", "4a", 0, 0, 0], ["O", "4c", 0, 0.9318, 0.25], ["O", "8f", 0, 0.3771, 0.5431]], "relaxed_in": "r²SCAN", "starting_structure": "a calculated one from the Open Quantum Materials Database"}, "values": {"conductivity_W_per_m_K": 25, "conductivity_by_axis_W_per_m_K": {"a": 40, "b": 14, "c": 21}, "isotopically_pure_conductivity_W_per_m_K": 26, "conductivity_in_100_nm_grains_W_per_m_K": 15, "conductivity_by_axis_within_one_100_nm_grain_W_per_m_K": {"a": 26, "b": 7.2, "c": 12}, "frequency_below_which_heat_is_carried_in_100_nm_grains_cm-1": {"50%": 140, "90%": 344}, "percent_of_heat_by_the_lowest_three_branches_in_100_nm_grains": 39, "lattice_thermal_diffusivity_mm2_per_s": 9.4, "isochoric_heat_capacity_MJ_per_m3_K": 2.65, "heat_carriers": {"median_free_path_nm": 45, "median_speed_km_per_s": 3.2, "median_lifetime_ps": 14, "percent_of_heat_capacity_that_carries_half_the_heat": 2.8}, "heat_carriers_along_the_best_direction": {"median_speed_km_per_s": 2.6, "median_lifetime_ps": 11, "percent_of_heat_capacity_that_carries_half_the_heat": 3.6}, "heat_carriers_along_the_worst_direction": {"median_speed_km_per_s": 2.5, "median_lifetime_ps": 22, "percent_of_heat_capacity_that_carries_half_the_heat": 0.47}, "frequency_below_which_heat_is_carried_cm-1": {"50%": 101, "90%": 244}, "percent_of_heat_by_frequency_cm-1": {"0 to 50": 21, "50 to 100": 28, "100 to 150": 20, "150 to 200": 13, "200 to 250": 8, "250 to 300": 3, "300 to 350": 1, "350 to 400": 1, "over 400": 5}, "percent_of_heat_by_branch": {"1": 18, "2": 17, "3": 21, "4": 5, "5": 6, "6": 3, "7 to 30": 30}, "modes_that_carry_the_most_heat": [{"branch": 3, "at": "q = (0, 1/5, 0)", "equivalent_wavevectors": 2, "frequency_cm-1": 36, "speed_km_per_s": 5.5, "lifetime_ps": 140, "percent_of_heat": 2.0}, {"branch": 3, "at": "q = (1/15, 0, 0)", "equivalent_wavevectors": 2, "frequency_cm-1": 48, "speed_km_per_s": 6.7, "lifetime_ps": 80, "percent_of_heat": 2.0}, {"branch": 3, "at": "q = (0, 0, 1/7)", "equivalent_wavevectors": 2, "frequency_cm-1": 43, "speed_km_per_s": 6.7, "lifetime_ps": 85, "percent_of_heat": 1.8}, {"branch": 2, "at": "q = (1/15, 1/5, 0)", "equivalent_wavevectors": 4, "frequency_cm-1": 33, "speed_km_per_s": 3.5, "lifetime_ps": 140, "percent_of_heat": 1.5}, {"branch": 3, "at": "q = (1/15, 0, 1/7)", "equivalent_wavevectors": 4, "frequency_cm-1": 58, "speed_km_per_s": 6.0, "lifetime_ps": 43, "percent_of_heat": 1.4}, {"branch": 3, "at": "q = (1/15, 1/5, 1/7)", "equivalent_wavevectors": 8, "frequency_cm-1": 71, "speed_km_per_s": 5.9, "lifetime_ps": 24, "percent_of_heat": 1.3}, {"branch": 1, "at": "q = (0, 1/5, 1/7)", "equivalent_wavevectors": 4, "frequency_cm-1": 27, "speed_km_per_s": 2.9, "lifetime_ps": 180, "percent_of_heat": 1.3}, {"branch": 2, "at": "q = (1/15, 0, 1/7)", "equivalent_wavevectors": 4, "frequency_cm-1": 40, "speed_km_per_s": 4.2, "lifetime_ps": 82, "percent_of_heat": 1.3}], "heat_capacity_weighted_anharmonic_linewidth_percent_of_frequency": 0.64, "cubic_forces_at_classical_thermal_displacements_percent_of_harmonic": 14, "four_phonon_percent_of_heat_carrying_phonons_scattering": 5, "tunnelling_percent_of_conductivity": 1}, "ground_state": {"method": "r²SCAN", "program": "dft", "energy_above_hull_meV_per_atom": 23, "magnetic_order": "none"}, "notes_on_the_results": {"notes": ["The conductivity would be 6% higher without four-phonon scattering, and 5% lower in the relaxation-time approximation.", "Our own correction for the longest sound waves, which phono3py's mesh samples poorly, gives 9% of the conductivity.", "By the fitted force constants, the lowest optical mode at Γ is 108 cm⁻¹, moving the atoms mostly along a, with 91% of its kinetic energy on Sr; and the lowest mode of the waves that double the cell, at q = (0, 0, 1/2), is 66 cm⁻¹, moving the atoms mostly along a, with 46% of its kinetic energy on Sr, 35% on Pd and 19% on O (11% on O2). A mode can be low because its atoms are heavy, so these shares needn't show which atom is held most loosely.", "A separate calculation of its harmonic spectrum, by frozen waves, found no imaginary mode at its own wavevectors.", "The remaining notes are on the crystal's structure and ground state.", "Another structure of this formula, one from OQMD in space group C222_1, lies 14 meV per atom below the crystal.", "In our tests on compounds of Rh, Ir, Pd, Pt or Au with oxygen or a halogen, so narrow a gap in r²SCAN was typically 45 to 65% narrower than HSE06's, which may itself be too wide."]}, "run_times": {"this_property": ["Drawing of randomly displaced supercells: 2 s on 4 vCPUs (Intel Xeon).", "r²SCAN single point, 66 runs: from 5 s (50 atoms, 12 k-points) to 26 s (50 atoms, 36 k-points) on 16 vCPUs, summing to 13 min.", "r²SCAN single point, 66 runs: from 11 s (30 atoms, 12 k-points) to 40 s (30 atoms, 24 k-points) on 4 vCPUs (Intel Xeon), summing to 26 min.", "r²SCAN DFPT permittivity and Born charges with their ground state (10 atoms, 180 k-points, further k-points of its own for the field's response): 44 s on 16 vCPUs (Intel Xeon).", "phono3py and FourPhonon, phonon Boltzmann transport with three-phonon scattering and randomly sampled four-phonon processes, after a fit of force constants to given forces (10 atoms, 1,050 three-phonon q-points): 4.5 min on 16 vCPUs (Intel Xeon).", "Together these used 6.6 vCPU-hours."]}}